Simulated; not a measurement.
{"property": "capture of carriers at a defect's level", "host": "α-quartz SiO₂", "formula": "SiO2", "space_group": "P3_221", "defect": "Sn on a site of Si next to an interstitial Cu", "symbol": "Sn_Si–Cu_i", "level": "(+1/0)", "series": ["Capture at the levels of Sn_Si–Cu_i in α-quartz SiO₂", "Capture at the (+1/0) level of Sn_Si in α-quartz SiO₂, alone and with a neighbouring defect", "Capture at the (+1/0) level of Cu_i in α-quartz SiO₂, alone and with a neighbouring defect"], "method": "Every value is calculated by DFT, and not measured, in our plane-wave PAW DFT code. Each is under its method's name: the screened hybrid HSE06; DD-r²SCAN, which is r²SCAN with a share of 1/ε∞ = 0.417 of unscreened exact exchange; the middle-range hybrid HISS; or plain r²SCAN, whose gap is too narrow. The cell has 144 sites, on r²SCAN's lattice, with one mean-value k-point and smooth cutoffs centred on 510 eV (HSE06 and HISS) and 540 eV (DD-r²SCAN and r²SCAN). Each charge's start came from a search of many sites, shapes and spins in r²SCAN and HSE06, on an earlier build. HSE06 relaxed those starts. To find two states that a downhill path joins, one charge's structure is then given the other charge and relaxed. Each method relaxed both states at those spins, and followed each along the line through the minima, with closed shells kept unpolarised. Lower electronic states were searched for at both minima's structures, and not at the other points. The points take a looser SCF tolerance than the default, which moved a test's energy by under 0.2 meV. Where the carrier leaves its orbital on the defect, the difference of the two curves is extended as a straight line. Levels have Kumagai and Oba's correction (Phys. Rev. B 89, 195205), and count from that method's own band edges. The ions beyond the cell are added, as a second vibration that a point charge displaces, to the relaxation energies, Huang–Rhys factors, light, barriers and cross-sections. Cross-sections follow Alkauskas, Yan and Van de Walle (Phys. Rev. B 90, 075202), on each method's anharmonic curves. All take HSE06's electron–phonon coupling with the bands within 26 meV of the edge, uncorrected for the cell's charge, and a point charge's Sommerfeld factor at HSE06's harmonic mean mass. That analysis is by our own code. There is no spin–orbit coupling, dispersion term, vibrational entropy or narrowing of the gap by vibrations.", "lab_check": {"result": "This kind missed most of the marks that were set before it was compared with measurements. Only its levels passed. The figures are HSE06's, mostly for Si, Ge and GaN, and no gate oxide or silicon nitride was checked.", "levels": "Passed in HSE06 and DD-r²SCAN, and missed in the other two. 55 of 57 were found, and missed by 0.13 eV on average (10% of the gap), and by up to 0.67. DD-r²SCAN's missed by 0.13, HISS's by 0.18 and r²SCAN's by 0.28. Differences within a host missed by 0.14 eV, which is 90% of their mean size, though those over 0.2 eV had the right sign in 93% of pairs. The only three in oxides (Ga₂O₃ and ZnO) were all about 0.4 eV too shallow (34 to 71% of their depth). HSE06's gaps of GaN and AlN are 8% too narrow, and the other hybrids' 5 to 16% too wide. Oxides' gaps may be further off.", "relaxation_energies": "Missed. 20 were too large by 0.17 eV on average (53% of the measured mean), as an offset and not a factor, and the other hybrids' were larger still. In GaN about 0.07 eV of that comes from how the measured ones are defined. Changes within a host were good to 28%, and those over 0.1 eV had the right sign in 96% of pairs. Ten phonon energies were 37% too low, largely as they leave out the ions beyond the cell.", "light": "Missed. All 16 energies were too low, by 0.45 eV on average (17%; DD-r²SCAN's missed by 12% and HISS's by 11%) and by up to 1.3 in ZnO, though changes over 0.2 eV within a host all had the right sign. Ten widths in GaN were within 11% on average, but their order was unreliable.", "cross_sections": "Missed badly. 30 of 44 got a value. The 16 that release under three times their relaxation energy were off by a median factor of 10, and by up to 10⁵. The other 14 were off by a median factor of about 6,000, and by up to 10¹⁰ or more, nearly all too low, as were all 7 at attractive centres.", "barriers": "Missed. The cross-sections' own had a value for only 11, which missed by 0.02 eV on average, or as much as their size. Of the 16 classical barriers on the curves, 8 were under 0.1 eV, and the rest were 0.12 to 2.3 eV. So a high barrier or a small cross-section here doesn't show that the real capture is slow."}, "known_error": "A random sample, of 69 levels of 25 defects, was repeated in HSE06 in a cell about twice as large, at one k-point. In gaps over 2 eV the levels moved by 0.3% of the gap on average, the relaxation energies by 1.5% of their mean and the barriers by 5% of theirs. In narrower gaps those were 1.3%, 7% and 27%, the last mostly in a few cases. Cross-sections typically moved under twofold, but at worst by over 10⁵ (in Ge). By the later, fuller set of those repeats, about one in nine distances between the minima, and one in seven Huang–Rhys factors, moved by 10% or more. Searching 26 crossings in all coordinates changed their barriers by about 20% of their mean, and lowered 5 by over 0.1 eV. In a small cell, VASP's HSE06 repeated 172 sums of the two relaxation energies to 0.3% of their mean in the wider gaps, and to 0.5% in the narrower. In one more it ended in another electronic state, and was 55% higher. A barrier that rests on an extended curve is rough. Searching 61 defects again, with three times the random moves, found a lower state at 7 of their 183 stable charges (4%).", "definitions": "Q is the mass-weighted distance along the straight line from the higher charge's minimum (x = 0) to the lower's (x = 1). A charge's relaxation energy is its energy at the other's structure above its own minimum. Its phonon energy is from the cell's curvature along Q about that minimum, and its Huang–Rhys factor counts the phonons in its relaxation. A barrier on the curves is the least classical energy at which the two states meet, with the carrier at its band's edge. Tunnelling or a crossing off the line can make a real activation energy far lower, and a repulsive centre's field adds to it. Marcus's is (released − λ)²/4λ, for the mean relaxation energy λ, where the two are within twofold. A capture is inverted if it releases more than the final charge's relaxation energy. Light's energies are vertical ones, between the level and that band's edge. They're given where they lie in the gap and both charges keep the carrier on the defect, and don't show that it glows. A width is at half height, for a Gaussian. It takes one vibration along the line for all those in the cell, and so is narrower than they would give wherever soft and stiff ones both take part. A cross-section is for direct capture by many phonons alone, into one final structure, and is the coefficient over √(3kT/m), with the density-of-states mass. It leaves out capture through excited or hydrogen-like states, other vibrations, Auger capture and light, so a real one can be far larger. The carrier is taken to be in its band, though many oxides trap holes by themselves. A host's atom between the sites, with an empty site beside it, has sometimes just swung aside by about 1 Å, with its bonds whole. A small v is a vacancy.", "notes_with_values_in_HSE06_unless_they_name_another_method": ["Some of these results are doubtful; see the notes after them."], "band_gap_eV": {"HSE06": 7.82, "DD-r²SCAN": 10.58, "HISS": 8.97, "r²SCAN": 6.61}, "level_above_valence_band_eV": {"HSE06": 4.81, "DD-r²SCAN": 6.6, "HISS": 5.67, "r²SCAN": 3.8}, "distance_between_the_minima_u½Å": {"HSE06": 7.48, "DD-r²SCAN": 7.32, "HISS": 7.36, "r²SCAN": 7.43}, "longest_move_of_an_atom_Å": {"HSE06": 0.69, "DD-r²SCAN": 0.67, "HISS": 0.64, "r²SCAN": 0.66}, "part_of_each_relaxation_energy_from_ions_beyond_the_cell_eV": 0.33, "states": [{"charge": 1, "net_spin_μB": 0, "structure_in_HSE06": "One Sn lies 0.38 Å from a 4-fold site of Si, with 4 O at 1.88 to 1.97 Å. One Cu lies between the sites, with 2 O at 1.90 to 1.93 Å. Those two atoms are 2.98 Å apart.", "relaxation_energy_eV": {"HSE06": 1.92, "DD-r²SCAN": 2.2, "HISS": 2.15, "r²SCAN": 1.69}, "phonon_energy_meV": {"HSE06": 17, "DD-r²SCAN": 20, "HISS": 19, "r²SCAN": 17}, "Huang_Rhys_factor": {"HSE06": 96.0, "DD-r²SCAN": 98.0, "HISS": 98.0, "r²SCAN": 84.0}}, {"charge": 0, "net_spin_μB": 1, "structure_in_HSE06": "One Sn lies 0.62 Å from a 4-fold site of Si, with 4 O at 1.96 to 2.11 Å. One Cu lies between the sites, with 4 O at 1.97 to 2.46 Å. Those two atoms are 2.99 Å apart.", "relaxation_energy_eV": {"HSE06": 1.68, "DD-r²SCAN": 1.92, "HISS": 1.84, "r²SCAN": 1.63}, "phonon_energy_meV": {"HSE06": 22, "DD-r²SCAN": 24, "HISS": 24, "r²SCAN": 22}, "Huang_Rhys_factor": {"HSE06": 63.0, "DD-r²SCAN": 67.0, "HISS": 66.0, "r²SCAN": 63.0}}], "electron_capture": {"reaction": "Sn_Si–Cu_i(+1) + e⁻ → Sn_Si–Cu_i(0)", "centre": "attractive", "energy_released_eV": {"HSE06": 3.02, "DD-r²SCAN": 3.98, "HISS": 3.3, "r²SCAN": 2.81}, "barrier_on_the_curves_eV": {"HSE06": "not found, as the level stops moving", "DD-r²SCAN": "not found, as the level stops moving", "HISS": "not found, as the level stops moving", "r²SCAN": "not found, as the level stops moving"}, "Marcus's_barrier_eV": {"HSE06": 0.21, "DD-r²SCAN": 0.45, "HISS": 0.21, "r²SCAN": 0.2}, "emitted_light_eV": {"HSE06": 1.33, "DD-r²SCAN": 2.06, "HISS": 1.46, "r²SCAN": 1.17}, "absorbed_light_that_frees_the_carrier_eV": {"HSE06": 4.93, "DD-r²SCAN": 6.18, "HISS": 5.45, "r²SCAN": 4.49}, "no_cross_section": "The curves give none."}, "hole_capture": {"reaction": "Sn_Si–Cu_i(0) + h⁺ → Sn_Si–Cu_i(+1)", "centre": "neutral", "energy_released_eV": {"HSE06": 4.81, "DD-r²SCAN": 6.6, "HISS": 5.67, "r²SCAN": 3.8}, "barrier_on_the_curves_eV": {"HSE06": "over 2.5", "DD-r²SCAN": "over 2.5", "HISS": "over 2.5"}, "Marcus's_barrier_eV": {"HSE06": 1.25, "DD-r²SCAN": "over 2.5", "HISS": 1.7, "r²SCAN": 0.69}, "emitted_light_eV": {"HSE06": 2.89, "DD-r²SCAN": 4.4, "HISS": 3.52, "r²SCAN": 2.11}, "its_width_at_0_K_eV": {"HSE06": 0.58, "DD-r²SCAN": 0.61, "HISS": 0.61, "r²SCAN": 0.54}, "absorbed_light_that_frees_the_carrier_eV": {"HSE06": 6.49, "DD-r²SCAN": 8.52, "HISS": 7.51, "r²SCAN": 5.43}, "direct_multiphonon_cross_section_at_300_K_cm²": {"HSE06": "under 1e-24", "r²SCAN": 3.2e-23}, "in_HSE06": {"coupling_eV_per_u½Å": 0.0062, "coupling_taken_at": "Sn_Si–Cu_i(+1)", "Sommerfeld_factor_at_300_K": 1.0}}, "agreement_between_methods": {"the_level_lies": {"in the gap's upper half": "HSE06, DD-r²SCAN, HISS and r²SCAN"}, "the_electron's_capture_is": {"inverted": "HSE06, DD-r²SCAN, HISS and r²SCAN"}, "the_hole's_capture_is": {"inverted": "HSE06, DD-r²SCAN, HISS and r²SCAN"}, "range_of_λ_among_the_hybrids_as_percent_of_its_mean": 13}, "atoms_in_HSE06": {"orbital_that_takes_the_carrier": "By Löwdin's projections at x = 0.5 and one k-point, which can make like atoms differ, it has 51% on Sn1 (mostly s), 12% on O4 (mostly p), 10% on O2 (mostly p) and 9% on O1 (mostly p), and 1% on the half of the atoms that is furthest from the defect.", "bonds_and_near_distances_that_change_most_Å_from_+1_to_0": ["O4–Cu1 2.586 → 2.048", "O4–Sn1 1.922 → 2.113", "O3–Sn1 1.973 → 2.100", "O2–Sn1 1.881 → 1.976", "O1–Sn1 1.878 → 1.959", "O3–Cu1 1.904 → 1.968"], "columns": "atom | place at x = 0, in Å from the defect's middle | move to x = 1, in Å | moments at x = 0 and 1, in μB | Bader charges likewise", "nearest_atoms": ["Sn1 | 0.80 1.17 0.44 | -0.06 0.25 0.13 | 0.00 0.46 | 2.62 2.02", "Cu1 | -0.80 -1.17 -0.44 | -0.05 0.12 0.49 | 0.00 0.01 | 0.73 0.72", "O1 | 2.53 1.42 1.13 | 0.14 -0.21 -0.27 | 0.00 0.09 | -1.45 -1.50", "O2 | 0.12 2.72 -0.38 | 0.35 -0.08 -0.58 | 0.00 0.14 | -1.46 -1.49", "O3 | 0.81 -0.28 -0.90 | -0.07 0.06 0.15 | 0.00 0.01 | -1.47 -1.52", "O4 | -0.42 0.31 1.64 | -0.05 -0.20 0.04 | 0.00 0.15 | -1.48 -1.49", "O6 | -0.17 3.56 -2.81 | -0.25 0.12 -0.25 | 0.00 0.01 | -1.67 -1.67"]}, "curves_in_HSE06": {"columns": "x | Q in u½Å | the cell's energy in eV above its own minimum, of Sn_Si–Cu_i(+1) | of Sn_Si–Cu_i(0). Brackets mark a point that the curve leaves out, as one charge's electrons are changing their state there or before it, and a dash one that wasn't obtained.", "points": ["-0.95 | -7.10 | 2.612 | 3.568", "-0.73 | -5.43 | 1.423 | 2.580", "-0.51 | -3.80 | 0.637 | 1.961", "-0.29 | -2.15 | 0.183 | 1.609", "0.00 | 0.00 | 0.000 | 1.352", "0.17 | 1.25 | 0.049 | 1.174", "0.33 | 2.49 | 0.183 | 0.918", "0.50 | 3.74 | 0.396 | 0.609", "0.67 | 4.99 | 0.692 | 0.308", "0.83 | 6.24 | 1.084 | 0.085", "1.00 | 7.48 | 1.585 | 0.000", "1.22 | 9.10 | 2.426 | 0.175", "1.40 | 10.44 | 3.327 | 0.621", "1.58 | 11.84 | 4.525 | 1.420", "1.77 | 13.23 | 6.088 | 2.631"]}, "host_crystal": {"primitive_cell_Å": ["4.9192 0.0000 0.0000", "-2.4596 4.2602 0.0000", "0.0000 0.0000 5.4160"], "supercell_matrix": [[-2, 1, 0], [-2, -3, 0], [2, 1, 2]], "nearest_image_Å": 13, "means_over_directions_in_r²SCAN": {"optical_permittivity": 2.4, "static_permittivity": 4.5, "mean_longitudinal_optical_phonon_meV": 124}, "masses_of_one_band_and_valley_in_HSE06": {"electron": {"density_of_states": 0.49, "harmonic_mean": 0.49}, "hole": {"density_of_states": 4.2, "harmonic_mean": 3.0}}}, "notes_on_the_results": {"notes_with_values_in_HSE06_unless_they_name_another_method": ["Sn_Si–Cu_i(0) is never the lowest charge (a negative U), by at least 0.26 eV: +1 and -1 are equal at 4.55 eV from the valence band's edge.", "In HSE06, DD-r²SCAN, HISS and r²SCAN the level stops moving along the line before it reaches the conduction band. An excited state, which an extended curve may follow, or other motions could still take it there, so this doesn't show that electrons are captured slowly.", "In HSE06, DD-r²SCAN, HISS and r²SCAN an atom moves by over 0.6 Å, so one straight vibration describes the change only roughly.", "In DD-r²SCAN and HISS an atom ended over 0.25 Å from its start, so the values are for another structure than HSE06's.", "A level that involves a strongly relaxed state can depend on the cell. "]}, "run_times": ["HSE06 relaxation and search for lower electronic states in our DFT code, 3 runs (145 atoms): 22 to 27 s each on one H100.", "HSE06 in our DFT code: both charges' relaxations, the points of both curves, and the searches for lower electronic states (145 atoms): 143 s on one H100.", "HSE06 relaxation of the perfect supercell, and band edges in the primitive cell, in our DFT code (144 atoms): 15 s on one H200.", "HSE06 electron–phonon couplings with the band edges in our DFT code (145 atoms): 126 s on one H100.", "DD-r²SCAN in our DFT code: both charges' relaxations, the points of both curves, and the searches for lower electronic states (145 atoms): 263 s on one H100.", "DD-r²SCAN relaxation of the perfect supercell, and band edges in the primitive cell, in our DFT code (144 atoms): 14 s on one H200.", "HISS in our DFT code: both charges' relaxations, the points of both curves, and the searches for lower electronic states (145 atoms): 213 s on one H100.", "HISS relaxation of the perfect supercell, and band edges in the primitive cell, in our DFT code (144 atoms): 24 s on one H200.", "r²SCAN in our DFT code: both charges' relaxations, the points of both curves, and the searches for lower electronic states (145 atoms): 807 s on 32 vCPUs (AMD EPYC 9755).", "r²SCAN relaxation of the perfect supercell, and band edges in the primitive cell, in our DFT code (144 atoms): 10 s on 32 vCPUs (AMD EPYC)."]}